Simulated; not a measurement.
{"formula": "Ca4Ni4Ge3", "space_group": "Cmcm", "property": "relaxed structure and formation energy", "method": {"name": "r²SCAN", "program": "dft", "known_error": "On alloys and other crystals with few anions or none in our tests, it missed measured formation enthalpies by 0.05 eV per atom and volumes by 1.5% on average. Its competing phases and elements may have used one too. Put on one zero, their energies agreed within 0.13 meV per atom in nine of ten, but about one magnetic run in fifty ended in another state."}, "notes": ["A learned potential took the relaxation's first steps, and DFT finished it. No distortion of lower symmetry was looked for, except any that an order of spins or orbitals brings, so the crystal may be unstable against one.", "The hull is built from a list of measured and predicted phases of these elements, in the same method. Most of those were relaxed by a learned potential and then loosely by DFT, which in a few left the potential's cell as it was.", "In our tests the cohesive energies of 22 transition metals missed by 0.4 eV per atom on average, and a compound carries its elements' errors in proportion.", "The states at the Fermi level are averaged over about 0.1 eV.", "A label such as Ca1 counts that element's sites, in the structure's order.", "The formation energy is relative to fcc Ca, ferromagnetic fcc Ni and diamond Ge.", "Our list of phases has no other structure of this formula, so none was compared."], "structure": {"cell": {"a": 4.151, "b": 10.354, "c": 19.668}, "sites": [["Ca", "4a", 0, 0, 0], ["Ca", "4c", 0, 0.2697, 0.25], ["Ca", "8f", 0, 0.4427, 0.6501], ["Ni", "8f", 0, 0.1556, 0.6426], ["Ni", "8f", 0, 0.2715, 0.5338], ["Ge", "4c", 0, 0.9669, 0.25], ["Ge", "8f", 0, 0.2846, 0.0869]], "relaxed_in": "r²SCAN", "before_relaxation": {"source": "a calculated one from the Materials Project", "space_group": "Cmcm", "cell": {"a": 4.176, "b": 10.385, "c": 19.829}, "sites": [["Ca", "4a", 0, 0, 0], ["Ca", "4c", 0, 0.2686, 0.25], ["Ca", "8f", 0, 0.4431, 0.6502], ["Ni", "8f", 0, 0.1557, 0.6434], ["Ni", "8f", 0, 0.2725, 0.5337], ["Ge", "4c", 0, 0.9667, 0.25], ["Ge", "8f", 0, 0.2834, 0.0872]]}}, "values": {"formation_energy_eV_per_atom": -0.534, "energy_above_hull_meV_per_atom": 0, "cohesive_energy_eV_per_atom": 4.04, "band_gap_eV": 0.0, "states_at_fermi_level_per_eV_per_atom": 0.42, "unenhanced_sommerfeld_coefficient_mJ_per_K2_per_mol_of_atoms": 0.99, "density_g_per_cm3": 4.82, "volume_Å3_per_atom": 19.21, "magnetic_order": "none", "dimensions_of_bonding": 3, "is_polar": false, "nearest_neighbours_Å": {"Ni–Ge": 2.38, "Ca–Ni": 2.89, "Ca–Ge": 2.91}, "neighbours": {"Ca1": "8 Ni (2 at 2.89, 4 at 3.22 and 2 at 3.23 Å), 6 Ge (2 at 3.41 and 4 at 3.49 Å) and 4 Ca at 3.66 Å", "Ca2": "5 Ge (2 at 2.91, 1 at 3.14 and 2 at 3.21 Å), 4 Ni at 3.06 Å and 6 Ca (2 at 3.57 and 4 at 3.61 Å)", "Ca3": "4 Ni (1 at 2.89, 1 at 2.98 and 2 at 3.03 Å), 5 Ge (2 at 3.01, 1 at 3.09 and 2 at 3.37 Å) and 5 Ca (1 at 3.57, 2 at 3.61 and 2 at 3.66 Å)", "Ni1": "3 Ge (2 at 2.43 and 1 at 2.46 Å), 1 Ni at 2.45 Å and 6 Ca at 2.98 to 3.23 Å", "Ni2": "3 Ge (1 at 2.38 and 2 at 2.40 Å), 3 Ni (1 at 2.45 and 2 at 2.50 Å) and 4 Ca (2 at 2.89 and 2 at 3.22 Å)", "Ge1": "2 Ni at 2.46 Å (118° apart) and 7 Ca (2 at 2.91, 4 at 3.01 and 1 at 3.14 Å)", "Ge2": "5 Ni (1 at 2.38, 2 at 2.40 and 2 at 2.43 Å) and 7 Ca at 3.09 to 3.49 Å [distorted icosahedron]"}, "lowest_mixture_of_other_formulas": [{"formula": "Ca2Ni3Ge2", "space_group": "Pmma", "share_of_atoms": 0.7, "formation_energy_eV_per_atom": -0.512, "structure_is_from": "the Materials Project"}, {"formula": "Ca2Ge", "space_group": "Pnma", "share_of_atoms": 0.218, "formation_energy_eV_per_atom": -0.723, "structure_is_from": "the Materials Project"}, {"formula": "Ca2Ni7", "space_group": "R-3m", "share_of_atoms": 0.082, "formation_energy_eV_per_atom": -0.105, "structure_is_from": "the Materials Project"}], "energy_above_that_mixture_meV_per_atom": -9}, "notes_on_the_results": {"notes": ["The relaxed crystal is itself among the listed phases, one from the Materials Project, and the Materials Project or the COD lists a sample in its space group.", "No lower state came from starting with parallel or opposed spins."]}, "run_times": {"relaxation_and_ground_state": ["r²SCAN single point, 3 runs (22 atoms): from 27 s (96 k-points, light settings) to 40 s (24 k-points, spin-polarised) on 4 vCPUs (AMD EPYC), summing to 1.7 min.", "r²SCAN single point, 10 runs: from 16 s to 75 s (both of those: 22 atoms, 80 k-points, spin-polarised, light settings) on 16 vCPUs (AMD EPYC), summing to 5.6 min.", "r²SCAN relaxation (22 atoms, 120 k-points, 6 steps): 43 s on 16 vCPUs (AMD EPYC).", "r²SCAN single point with band energies (22 atoms, 120 k-points, bands at 130 k-points): 52 s on 16 vCPUs (AMD EPYC).", "Together these used 2.0 vCPU-hours."]}}